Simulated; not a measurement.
{"series": "Cl between two crystals of RuAl(110)", "what_changes": "its amount", "about": "These values are gathered from the members' own records, and the series may have further members that aren't given here. A pair of members is compared in the methods that have both. The methods disagree on it if two put it in opposite orders, each by more than any stated margin, and it's otherwise too close to tell if one is within that margin. Signs are counted likewise. A percentage is null where the mean size is within the margin. Agreement between methods doesn't show that they're right.", "quantities": [{"quantity": "the specific resistance at 300 K, in fΩ m²", "methods_and_checks": ["Landauer transmission at zero bias between perfect leads, by plane-wave DFT, with every method on one structure. The value is 1/G − (1/G₁ + 1/G₂)/2, where G₁ and G₂ are the ballistic conductances of the two leads alone. A join with foreign atoms is in the lowest form that was found with the conductors' faces free to rearrange, and not as a process would leave it. Leads of one conductor are aligned or twinned, so their clean join has no ordinary grain boundary and little or no resistance, whereas two conductors' has its own. Its values can differ twofold between nearly tied forms, or between repeats. This method missed its lab check. On sharp joins of 27 pairs of elemental metals, the main method differed from the resistances measured in cold, mostly sputtered multilayers by a factor of 1.8 on average, with 16 too high, and several off by over threefold. A magnet counted by a quarter of the sum of its two spins' resistances. Without the 4 pairs that mix most in those samples the mean factor was 1.6. Where two pairs' measurements differ by over 75%, it ordered them rightly 83% of the time. Through a layer of h-BN it was many orders of magnitude under the one measurement, whose transferred sheet may not have been in clean contact. We found no usable measurement for a conducting liner, a residue or a compound's join."], "members": [{"member": "about 3 Cl atoms per nm²", "note": "It has 3.2 per nm². From the bottom up, the repeat's layers of atoms around the Cl are 5 Al + 5 Ru / 5 Al + 5 Ru / 1 Cl / 4 Al + 4 Ru + 1 Cl / 5 Al + 5 Ru / 5 Al + 5 Ru, with 2.1, 1.6, 0.6, 2.1 and 2.1 Å between their mean heights. The plane there that the fewest bonds between the leads' atoms cross has 79% as many as in the lower crystal, counting a bond as fading from 2.66 to 2.97 Å. Other forms, in r²SCAN: 0.936 (0.01 J/m² higher).", "r²SCAN": 0.828, "PBEsol": 0.757, "LAK": 0.895}, {"member": "about 7.5 Cl atoms per nm²", "note": "It has 7.9 per nm². From the bottom up, the repeat's layers of atoms around the Cl are 5 Al + 5 Ru / 5 Al + 5 Ru / 5 Cl (over 0.7 Å) / 5 Al + 5 Ru / 5 Al + 5 Ru, with 2.1, 2.2, 2.4 and 2.1 Å between their mean heights. One plane there is crossed by no bond of under 2.97 Å between the leads' atoms. Other forms, in r²SCAN: 2.48 (0.08 J/m² higher, and with moments of up to 0.3 μB) and 2.47 (0.08 J/m² higher, and with moments of up to 0.3 μB).", "r²SCAN": 3.86, "PBEsol": 3.13, "LAK": 4.85}, {"member": "about 12 Cl atoms per nm²", "note": "It has 12.7 per nm². From the bottom up, the repeat's layers of atoms around the Cl are 5 Al + 5 Ru / 5 Al + 5 Ru / 4 Cl / 4 Cl / 5 Al + 5 Ru / 5 Al + 5 Ru, with 2.1, 1.9, 3.0, 1.9 and 2.1 Å between their mean heights. One plane there is crossed by no bond of under 2.97 Å between the leads' atoms. In r²SCAN, PBEsol and LAK: under 1% of the channels pass, so this is tunnelling, for which the method gives only trends and orders of magnitude. Other forms, in r²SCAN: 116 (0.01 J/m² higher) and 264 (0.02 J/m² higher).", "r²SCAN": 151.0, "PBEsol": 98.2, "LAK": 175.0}], "agreement": {"margin": 0.02, "all methods": {"on_each_member's_sign": {"agree": 3, "disagree": 0}, "on_each_pair's_order": {"agree": 3, "disagree": 0}}, "PBEsol against r²SCAN": {"on_each_member's_sign": {"agree": 3, "disagree": 0}, "on_each_pair's_order": {"agree": 3, "disagree": 0}, "mean_difference": -17.9, "mean_absolute_difference_as_percent_of_the_mean_size": 34.4, "mean_absolute_difference_in_changes_between_members_as_percent_of_their_mean_size": 35.1}, "LAK against r²SCAN": {"on_each_member's_sign": {"agree": 3, "disagree": 0}, "on_each_pair's_order": {"agree": 3, "disagree": 0}, "mean_difference": 8.35, "mean_absolute_difference_as_percent_of_the_mean_size": 16.1, "mean_absolute_difference_in_changes_between_members_as_percent_of_their_mean_size": 15.9}}}, {"quantity": "the least work of separation that was found, with the foreign atoms free to take either face, in J/m²", "methods_and_checks": ["Plane-wave DFT, at 0 K, with the other methods as single points. A join with foreign atoms is in the lowest form that was found with the conductors' faces free to rearrange, and not as a process would leave it. Leads of one conductor are aligned or twinned, so their clean join has no ordinary grain boundary and little or no resistance, whereas two conductors' has its own. Its values can differ twofold between nearly tied forms, or between repeats. The work of separation is the least that was found for a cut at the join, with the foreign atoms free to take any place on either face, so a fast crack may need more. The leads' atoms only relax after each such move, though that can rebuild a face. None comes from or goes to the bulk on parting, so the faces keep any vacancies of the join. Works of adhesion missed our lab check, on 12 similar pairs, nearly all with Cu. Clean cells at 0 K differed from the measurements, most of which were made hot, by 99% of their size on average (10 too high)."], "members": [{"member": "about 3 Cl atoms per nm²", "note": "It has 3.2 per nm². From the bottom up, the repeat's layers of atoms around the Cl are 5 Al + 5 Ru / 5 Al + 5 Ru / 1 Cl / 4 Al + 4 Ru + 1 Cl / 5 Al + 5 Ru / 5 Al + 5 Ru, with 2.1, 1.6, 0.6, 2.1 and 2.1 Å between their mean heights. The plane there that the fewest bonds between the leads' atoms cross has 79% as many as in the lower crystal, counting a bond as fading from 2.66 to 2.97 Å.", "r²SCAN": 2.86, "PBEsol": 3.26, "RPBE": 2.22}, {"member": "about 7.5 Cl atoms per nm²", "note": "It has 7.9 per nm². From the bottom up, the repeat's layers of atoms around the Cl are 5 Al + 5 Ru / 5 Al + 5 Ru / 5 Cl (over 0.7 Å) / 5 Al + 5 Ru / 5 Al + 5 Ru, with 2.1, 2.2, 2.4 and 2.1 Å between their mean heights. One plane there is crossed by no bond of under 2.97 Å between the leads' atoms. A small or negative work, as in RPBE, is unsure, since these methods have no long-range dispersion and only r²SCAN relaxed the gap.", "r²SCAN": 0.38, "PBEsol": 0.5, "RPBE": 0.0}, {"member": "about 12 Cl atoms per nm²", "note": "It has 12.7 per nm². From the bottom up, the repeat's layers of atoms around the Cl are 5 Al + 5 Ru / 5 Al + 5 Ru / 4 Cl / 4 Cl / 5 Al + 5 Ru / 5 Al + 5 Ru, with 2.1, 1.9, 3.0, 1.9 and 2.1 Å between their mean heights. One plane there is crossed by no bond of under 2.97 Å between the leads' atoms. A small or negative work, as in r²SCAN, PBEsol and RPBE, is unsure, since these methods have no long-range dispersion and only r²SCAN relaxed the gap. A negative one can mean that the rearranged halves lie lower, or that the faces repel at that gap in that method.", "r²SCAN": 0.04, "PBEsol": 0.02, "RPBE": -0.03}], "agreement": {"margin": 0.05, "all methods": {"on_each_member's_sign": {"agree": 1, "disagree": 0, "too_close_to_tell": 2}, "on_each_pair's_order": {"agree": 2, "disagree": 0, "too_close_to_tell": 1}}, "PBEsol against r²SCAN": {"on_each_member's_sign": {"agree": 2, "disagree": 0, "too_close_to_tell": 1}, "on_each_pair's_order": {"agree": 3, "disagree": 0}, "mean_difference": 0.167, "mean_absolute_difference_as_percent_of_the_mean_size": 16.5, "mean_absolute_difference_in_changes_between_members_as_percent_of_their_mean_size": 14.9}, "RPBE against r²SCAN": {"on_each_member's_sign": {"agree": 1, "disagree": 0, "too_close_to_tell": 2}, "on_each_pair's_order": {"agree": 2, "disagree": 0, "too_close_to_tell": 1}, "mean_difference": -0.363, "mean_absolute_difference_as_percent_of_the_mean_size": 33.2, "mean_absolute_difference_in_changes_between_members_as_percent_of_their_mean_size": 20.2}}}]}